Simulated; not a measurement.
{"formula": "SrCaZnP2", "space_group": "Cmc2_1", "property": "lattice thermal conductivity", "of": {"temperature_K": 600}, "method": {"name": "the phonons' Boltzmann equation with three-phonon, four-phonon and isotope scattering, and wave-like tunnelling between branches, on forces from r²SCAN", "program": "The DFT code, phono3py 4.13 and FourPhonon 1.3, with our own scripts for the force constants", "known_error": "In our test of r²SCAN near 300 K on 7 crystals with such strongly damped phonons, it was typically a factor of 1.4 from the measured value, and mostly too low."}, "notes": ["Sr and Ca are ordered here on sites with like surroundings, over which a real sample may mix them at random. The conductivity is the ordered model's. Scattering by disorder is left out, so the disordered alloy's may be several times lower, above all where it mixes unlike masses.", "The conductivity is a mean over directions, for the perfect lattice as it is at 0 K, whether or not that survives to this temperature.", "The force constants were fitted to the forces in 142 randomly displaced supercells, with Born charges found by perturbation theory with r²SCAN.", "The strongest bonds set the cubic forces' share, which says little of a loosely held atom.", "The carriers' medians are weighted by the heat that each mode carries, and that of the free path needn't be the product of the other two. These medians follow whichever modes still carry the heat, so more scattering can raise them.", "The carriers' speed along a direction is only its part that way, and the figures that name no direction are of the mean.", "Branches are counted from the lowest at each wavevector.", "The phonons' mesh has 810 wavevectors, and a listed mode's share of the heat is that of all its equivalent wavevectors together. The modes nearest Γ also stand for the longer waves that the mesh misses, so their shares, and those of the lowest frequencies, depend on the mesh.", "Tunnelling between branches is in the conductivity, and is left out of the shares of the heat and of the medians.", "Wavevectors q are in the reciprocal axes of the conventional cell. After ≡ comes the shortest equivalent one."], "caution": "Some of these results are doubtful; see the notes after them.", "values": {"conductivity_W_per_m_K": 1.3, "conductivity_by_axis_W_per_m_K": {"a": 2.1, "b": 0.61, "c": 1.0}, "isotopically_pure_conductivity_W_per_m_K": 1.3, "conductivity_in_100_nm_grains_W_per_m_K": 1.1, "conductivity_by_axis_within_one_100_nm_grain_W_per_m_K": {"a": 1.8, "b": 0.54, "c": 0.85}, "frequency_below_which_heat_is_carried_in_100_nm_grains_cm-1": {"50%": 62, "90%": 148}, "percent_of_heat_by_the_lowest_three_branches_in_100_nm_grains": 56, "lattice_thermal_diffusivity_mm2_per_s": 0.75, "isochoric_heat_capacity_MJ_per_m3_K": 1.66, "heat_carriers": {"median_free_path_nm": 8.8, "median_speed_km_per_s": 2.3, "median_lifetime_ps": 3.5, "percent_of_heat_capacity_that_carries_half_the_heat": 1.1}, "heat_carriers_along_the_best_direction": {"median_speed_km_per_s": 2.0, "median_lifetime_ps": 2.6, "percent_of_heat_capacity_that_carries_half_the_heat": 1.1}, "heat_carriers_along_the_worst_direction": {"median_speed_km_per_s": 1.8, "median_lifetime_ps": 5.3, "percent_of_heat_capacity_that_carries_half_the_heat": 0.19}, "frequency_below_which_heat_is_carried_cm-1": {"50%": 49, "90%": 137}, "percent_of_heat_by_frequency_cm-1": {"0 to 20": 9, "20 to 40": 28, "40 to 60": 20, "60 to 80": 12, "80 to 100": 9, "100 to 120": 8, "120 to 140": 5, "140 to 160": 2, "160 to 180": 2, "180 to 200": 1, "over 200": 4}, "percent_of_heat_by_branch": {"1": 17, "2": 24, "3": 22, "4": 4, "5": 8, "6": 5, "7 to 30": 20}, "modes_that_carry_the_most_heat": [{"branch": 3, "at": "q = (1/15, 0, 0)", "equivalent_wavevectors": 2, "frequency_cm-1": 34, "speed_km_per_s": 6.0, "lifetime_ps": 19, "percent_of_heat": 4.8}, {"branch": 3, "at": "q = (1/15, 0, 1/9)", "equivalent_wavevectors": 4, "frequency_cm-1": 41, "speed_km_per_s": 5.5, "lifetime_ps": 9.3, "percent_of_heat": 3.3}, {"branch": 3, "at": "q = (0, 0, 1/9)", "equivalent_wavevectors": 2, "frequency_cm-1": 23, "speed_km_per_s": 4.3, "lifetime_ps": 25, "percent_of_heat": 2.9}, {"branch": 2, "at": "q = (1/15, 0, 0)", "equivalent_wavevectors": 2, "frequency_cm-1": 18, "speed_km_per_s": 3.2, "lifetime_ps": 31, "percent_of_heat": 2.2}, {"branch": 2, "at": "q = (0, 0, 1/9)", "equivalent_wavevectors": 2, "frequency_cm-1": 16, "speed_km_per_s": 3.2, "lifetime_ps": 35, "percent_of_heat": 2.2}, {"branch": 2, "at": "q = (1/15, 0, 1/9)", "equivalent_wavevectors": 4, "frequency_cm-1": 24, "speed_km_per_s": 3.0, "lifetime_ps": 20, "percent_of_heat": 2.1}, {"branch": 3, "at": "q = (1/15, 1/3, 1/9)", "equivalent_wavevectors": 8, "frequency_cm-1": 49, "speed_km_per_s": 4.5, "lifetime_ps": 3.7, "percent_of_heat": 1.8}, {"branch": 3, "at": "q = (1/15, 1/3, 0)", "equivalent_wavevectors": 4, "frequency_cm-1": 45, "speed_km_per_s": 5.0, "lifetime_ps": 4.9, "percent_of_heat": 1.7}], "heat_capacity_weighted_anharmonic_linewidth_percent_of_frequency": 4.4, "cubic_forces_at_classical_thermal_displacements_percent_of_harmonic": 27, "four_phonon_percent_of_heat_carrying_phonons_scattering": 8, "tunnelling_percent_of_conductivity": 16}, "structure": {"cell": {"a": 4.075, "b": 16.369, "c": 7.348}, "sites": [["Sr", "4a", 0, 0.0315, 0], ["Ca", "4a", 0, 0.2065, 0.33], ["Zn", "4a", 0, 0.3789, 0.1061], ["P", "4a", 0, 0.171, 0.7285], ["P", "4a", 0, 0.4235, 0.7988]], "relaxed_in": "r²SCAN", "starting_structure": "a calculated one, made by putting other elements into a structure from the Materials Project or the Crystallography Open Database and relaxing it with the learned potential PET-OMat"}, "ground_state": {"method": "r²SCAN", "program": "dft", "energy_above_hull_meV_per_atom": 62, "magnetic_order": "none"}, "notes_on_the_results": {"notes": ["The conductivity would be 8% higher without four-phonon scattering, and 2% lower in the relaxation-time approximation.", "Our own correction for the longest sound waves, which phono3py's mesh samples poorly, gives 10% of the conductivity.", "The grains' walls are taken to scatter every phonon. The conductivity in grains includes 0.20 W/(m K) of tunnelling, which was calculated again with the walls' scattering added to the modes' widths. The values by axis within one grain include tunnelling.", "Tunnelling isn't calculated again for the mean values without four-phonon scattering and with one isotope of each element, but is held at 0.19 W/(m K).", "By the fitted force constants, the lowest optical mode at Γ is 68 cm⁻¹, with 53% of its kinetic energy on Zn and 35% on Sr; and the lowest mode of the waves that double the cell, at the zone-boundary point q = (1, 0, 0) ≡ (0, 1, 0), is 47 cm⁻¹, with 67% of its kinetic energy on Zn, 14% on Sr and 10% on P. A mode can be low because its atoms are heavy, so these shares needn't show which atom is held most loosely.", "At 600 K its phonons are strongly damped. Heat then also shifts their frequencies, which is left out, and can change the value by a third or more.", "A separate calculation of its harmonic spectrum, by frozen waves, found no imaginary mode at its own wavevectors.", "The remaining notes are on the crystal's structure and ground state.", "The crystal lies 62 meV per atom above another structure of this formula, one from OQMD in space group Cmc2_1 too but with its atoms arranged differently.", "At its size, the gap in r²SCAN is typically 20 to 40% too narrow, by our tests, and can be under half the real one."]}, "run_times": {"this_property": ["Drawing of randomly displaced supercells: 1 s on 4 vCPUs (AMD EPYC).", "r²SCAN single point, 88 runs: from 6 s (40 atoms, 2×2×2 k-mesh) to 28 s (50 atoms, 24 k-points) on 16 vCPUs, summing to 17 min.", "r²SCAN single point, 58 runs: from 13 s (40 atoms, 4 k-points) to 27 s (50 atoms, 4 k-points) on 4 vCPUs (AMD EPYC), summing to 18 min.", "r²SCAN DFPT permittivity and Born charges with their ground state (10 atoms, 120 k-points, 630-point k-mesh for the density and further k-points of its own for the field's response): 76 s on 16 vCPUs (AMD EPYC).", "phono3py and FourPhonon, phonon Boltzmann transport with three-phonon scattering and randomly sampled four-phonon processes, after a fit of force constants to given forces (10 atoms, 810 three-phonon q-points): 3.0 min on 16 vCPUs (AMD EPYC).", "Together these used 6.9 vCPU-hours."]}}